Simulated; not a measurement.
{"title": "Diffusion of Ga through hexagonal NbN, by N vacancies", "series": ["Ga in conducting nitrides, on a non-metal's site", "Guests in hexagonal NbN, on the N site"], "method": "Plane-wave PAW DFT in our DFT code, in a neutral periodic cell of the ideal crystal, of fixed size, at 0 K, with no zero-point energy or spin–orbit coupling. The learned potential PET-OMat-S 1.0 proposed starting structures, and gives none of the values. r²SCAN relaxed them with quicker settings: a 2×2×2 k-mesh, a smearing of 0.2 eV, coarser grids, larger cores for a host's late metals, and plane waves that fade out around 390 eV. r²SCAN's energies are single points at those structures, on a 6×6×6 mesh (interpolated from a coarser one) with that cutoff at 510 eV and a search for lower electronic and magnetic states, and are extrapolated from a smearing of 0.1 eV to none. PBEsol, RPBE and optB86b-vdW gave single points on the coarse mesh, with spin only where r²SCAN has moments and with those structures stretched to each one's own lattice, and take r²SCAN's correction for the mesh.", "search": "The potential found 9 forms and tried 50 paths between them. r²SCAN then made 9 relaxations, screened the saddles that could matter by single points, and made 6 climbing-image elastic bands, from bent starts. No saddle's vibrations were calculated. The search allows one vacancy, within 5.2 Å of the guest, and at most one host atom on a wrong site, so it leaves out clusters of vacancies. This is diffusion through the perfect lattice, while in a real film grain boundaries are often much faster.", "definitions": "The migration barrier is the highest saddle of the lowest path found on which the guest can travel without end, over the defect's lowest form. The pair has to travel as a whole, so the vacancy must also get round the guest, or leave it and come back. A binding energy is positive where the two attract. The activation energies are the highest saddle over the lone guest on its site, with and without the cost of making the vacancy, and hold at low temperature while few guests are paired. But where a vacancy costs less than the binding energy, most guests on these sites are paired in equilibrium, so the one with equilibrium vacancies counts from the pair, and equals the migration barrier. Clusters aren't allowed for. A guest that prefers another sort of site has to pay that difference too. A removed host atom goes to a reservoir at either of two limits. Each is where the host meets that pure element (body-centred cubic Nb; N₂ gas) or, if that comes first, where the other element's vacancies cost nothing. Each method has its own limits, which are named as in r²SCAN. These are outer bounds, which ignore antisites, the host's other compounds and any that the guest would form. A relaxation volume is by how much the defect would swell the crystal at a fixed shape (which the bulk modulus also assumes), and directions are on the conventional cell's three axes.", "known_errors": "Against measurements, the main method's activation energies with equilibrium vacancies, taken at a pure element's chemical potential or midway between the two and not at these records' narrower limits, were 51% off on average (2.25 eV, and at worst 101% too high, for Mo in MoSi₂) for 10 cases in TiC, ZrC, NbC, NiAl, MoSi₂, TiSi₂, CoSi₂ and TiN, and 9 were too high. That misses our mark for the values. The other functionals erred alike. The cell's size and the search's limits explain a part. The rest, which wasn't tested, is probably that real samples are off stoichiometry, and diffuse by clusters of defects or along boundaries. So diffusion in a real film may be many decades faster. The barrier wasn't checked apart from the other terms. In tests, a final mesh 1.6 times as dense moved 9 barriers by 0.01 eV on average (0.4% of their size, and 0.03 eV at most), and 21 vacancies' formation energies by 0.03 eV on average (1.4% of their size, and 0.13 eV at most). Cells of twice the size moved 14 barriers by 0.09 eV on average (3.0% of their size, and 0.39 eV at most), and 12 vacancies' formation energies by 0.07 eV on average (2.3% of their size, and 0.29 eV at most). VASP in our DFT code's place moved 7 barriers by 0.01 eV on average (0.3% of their size, and 0.02 eV at most), and 4 vacancies' formation energies by 0.01 eV on average (0.3% of their size, and 0.02 eV at most). The search can miss a lower path or form. Of 53 routes that a test searched again, twice as hard and with other potentials, 4 ended with a saddle or a resting form over 0.1 eV lower, and 2 with one that much higher, by up to 23% of the barrier. Binding energies are less sure in proportion. The denser mesh moved 7 of them by 0.03 eV on average (9% of their size, and 0.06 eV at most), and the larger cells moved 10 by 0.04 eV (10%, and 0.14 eV at most).", "host": {"name": "hexagonal NbN", "structure": "WC type", "space_group": "P-6m2 (187)", "r²SCAN lattice constants, Å": [2.953, 2.953, 2.876], "r²SCAN bulk modulus, GPa": 332, "supercell": "128 sites, at least 11.5 Å from their images", "formation energy, eV per atom": {"r²SCAN": -1.33, "PBEsol": -1.33, "RPBE": -0.95, "optB86b-vdW": -1.34}, "r²SCAN mean Bader charges, e": {"Nb": 1.59, "N": -1.59}, "r²SCAN chemical potentials, in eV from the pure elements'": {"Nb-rich": {"Nb": 0.0, "N": -2.66}, "N-rich": {"Nb": -2.66, "N": 0.0}}}, "values": {"migration barrier, eV": {"r²SCAN": 3.5, "PBEsol": 3.14, "RPBE": 3.04, "optB86b-vdW": 3.17}, "vacancy's formation energy, eV": {"against pure N": {"r²SCAN": 4.62, "PBEsol": 4.64, "RPBE": 3.73, "optB86b-vdW": 4.63}, "Nb-rich": {"r²SCAN": 1.96, "PBEsol": 1.97, "RPBE": 1.82, "optB86b-vdW": 1.96}, "N-rich": {"r²SCAN": 4.62, "PBEsol": 4.64, "RPBE": 3.73, "optB86b-vdW": 4.63}}, "activation energy with equilibrium vacancies, eV": {"Nb-rich": {"r²SCAN": 4.92, "PBEsol": 4.62, "RPBE": 4.38, "optB86b-vdW": 4.64}, "N-rich": {"r²SCAN": 7.58, "PBEsol": 7.28, "RPBE": 6.29, "optB86b-vdW": 7.31}}, "binding energy of the lowest pair, eV": {"r²SCAN": 0.54, "PBEsol": 0.49, "RPBE": 0.49, "optB86b-vdW": 0.49}, "activation energy at a fixed concentration of vacancies, eV": {"r²SCAN": 2.96, "PBEsol": 2.65, "RPBE": 2.56, "optB86b-vdW": 2.68}, "r²SCAN binding energy of a pair 5.11 Å apart, partly with the quicker settings, eV": 0.18, "the path's highest hop that moves the guest": {"in which": "the guest moves 2.79 Å", "its top over the lowest pair, eV": {"r²SCAN": 1.69, "PBEsol": 1.77, "RPBE": 1.62, "optB86b-vdW": 1.73}}, "directions": "That barrier is for travel within the (0 0 1) plane or any equivalent. A vacancy that goes further than 5.2 Å from the guest wasn't tried, and might open more directions at that barrier.", "migration barrier in all three dimensions (an upper bound), eV": {"r²SCAN": 5.68, "PBEsol": 5.64, "RPBE": 5.1, "optB86b-vdW": 5.55}, "agreement": "r²SCAN, PBEsol, RPBE and optB86b-vdW put the migration barrier from 3.04 to 3.50 eV, a spread of 13% of r²SCAN's value."}, "rates": {"about": "Each is log₁₀ of a rate in s⁻¹, as ν exp(−E/kT) with that functional's energy. ν is 12 THz, the frequency in a sine-shaped well of the limiting hop's r²SCAN height, length and mass. That leaves out the entropy and the number of equivalent hops, which can add two or more decades, and an error of 0.1 eV is 0.75 decades at 400 °C.", "one pair's passages over the highest saddle": {"100 °C": {"r²SCAN": -34.2, "PBEsol": -29.3, "RPBE": -28.0, "optB86b-vdW": -29.7}, "400 °C": {"r²SCAN": -13.1, "PBEsol": -10.4, "RPBE": -9.7, "optB86b-vdW": -10.6}, "800 °C": {"r²SCAN": -3.3, "PBEsol": -1.7, "RPBE": -1.2, "optB86b-vdW": -1.8}}}, "the lowest form, in r²SCAN": {"form": "The guest is on a site of N, 0.08 Å from its centre. Empty site: N (2.9 Å from the guest).", "guest's nearest atoms' distances, Å": {"Nb": [2.35, 2.35, 2.37, 2.37, 2.39, 2.39], "N": [2.93, 2.93, 2.94, 2.96, 3.01, 3.04]}, "guest's Bader charge, e": -0.78, "guest's Bader volume, Å³": 13.7, "guest's moment, μB": 0.0, "relaxation volume, Å³": 12.7, "atoms around the guest (x y z from it, Å)": "Nb 1.50 0.92 1.55; Nb 1.50 0.92 -1.55; Nb -0.08 -1.83 1.51; Nb -0.08 -1.83 -1.51; Nb -1.64 0.89 -1.50; Nb -1.64 0.89 1.50; N -0.08 -0.01 -2.93; N -0.08 -0.01 2.93; N 1.44 2.56 0.00; N 1.40 -2.61 0.00; N -1.58 2.56 0.00; N -1.56 -2.61 0.00; N -3.07 0.01 0.00"}, "the highest saddle, in r²SCAN": {"on a hop in which": "an atom of N moves 2.93 Å", "that atom's nearest atoms' distances, Å": {"Nb": [2.03, 2.03, 2.34, 2.34, 2.34, 2.34], "N": [2.23]}, "guest's nearest atoms' distances, Å": {"Nb": [2.33, 2.33, 2.4, 2.4, 2.4, 2.4], "N": [2.95, 2.95, 2.99, 2.99, 3.02]}, "guest's Bader charge, e": -0.78, "guest's Bader volume, Å³": 14.0, "guest's moment, μB": 0.0, "relaxation volume, Å³": 14.8, "atoms around the guest (x y z from it, Å)": "Nb 1.49 0.86 1.57; Nb 1.49 0.86 -1.57; Nb -0.11 -1.86 1.51; Nb -0.11 -1.86 -1.51; Nb -1.67 0.84 -1.51; Nb -1.67 0.84 1.51; N -0.12 -0.07 -2.95; N -0.12 -0.07 2.95; N 1.38 -2.65 0.00; N -1.61 2.52 0.00; N 2.61 1.51 0.00; N -1.58 -2.66 0.00; N -3.09 -0.04 0.00"}, "path": {"about": "Energies here are r²SCAN's with the quicker settings, over form A, which is the lowest with the final ones. These hops can be repeated without end, and each round advances the guest by 2.56 Å along [1 -1 0] on average.", "forms": {"A": {"energy, eV": 0.0, "form": "The guest is on a site of N, 0.08 Å from its centre. Empty site: N (2.9 Å from the guest)."}}, "hops": [{"from": "A", "to": "A", "in which": "an atom of N moves 2.93 Å", "top, eV": 3.47}, {"from": "A", "to": "A", "in which": "an atom of N moves 3.03 Å", "top, eV": 3.21}, {"from": "A", "to": "A", "in which": "the guest moves 2.79 Å", "top, eV": 1.74}]}, "run_times": ["r²SCAN relaxation of the perfect supercell, in our DFT code (128 atoms): 78 s on 16 vCPUs (AMD EPYC).", "r²SCAN single points at the full cutoff, on the fine mesh with a search for lower electronic states, and on the coarse mesh, in our DFT code, 2 runs (127 to 128 atoms): 504 to 542 s each on 16 vCPUs (AMD EPYC).", "single points in PBEsol, RPBE, optB86b-vdW, in our DFT code, 2 runs (127 to 128 atoms): 111 to 119 s each on 8 vCPUs (AMD EPYC).", "relaxations of a reference crystal or molecule in each functional, in our DFT code, 8 runs (1 to 8 atoms): 7 to 79 s each on 8 vCPUs (AMD EPYC).", "a search for forms and paths with the learned potential PET-OMat-S 1.0, which only proposes structures (127 atoms): 536 s on 8 vCPUs (AMD EPYC).", "a stretch of the search for the lowest path, which is many r²SCAN relaxations and elastic bands, in our DFT code (127 atoms): 119 s on one H100.", "r²SCAN single points at the full cutoff, on the fine mesh with a search for lower electronic states, and on the coarse mesh, in our DFT code, 6 runs (127 to 128 atoms): 35 to 79 s each on one H100.", "single points in PBEsol, RPBE, optB86b-vdW, in our DFT code, 2 runs (127 to 128 atoms): 10 to 60 s each on one H100.", "a search for single sites' forms with the learned potential PET-OMat-S 1.0, which only proposes structures, 2 runs (127 to 128 atoms): 60 to 200 s each on 4 vCPUs (Intel Xeon).", "r²SCAN relaxations of one site, in our DFT code, 2 runs (127 to 128 atoms): 66 to 84 s each on 8 vCPUs (AMD EPYC, AMD EPYC 9755)."]}